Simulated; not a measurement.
{"formula": "Zr6Sn2P", "space_group": "P-62m", "property": "electric field gradients and quadrupole couplings", "method": {"name": "r²SCAN", "program": "dft", "known_error": "In our tests on 74 crystals, 83 quadrupole couplings of various elements lay typically 10% from the measured ones, and within 25% four times in five, though small ones can be far off."}, "notes": ["The gradients are for atoms at rest. Vzz is the tensor's principal value of largest size. A coupling is the size of eQVzz/h, for the isotope's tabulated quadrupole moment Q (Stone, IAEA, INDC(NDS)-0833, 2021). A site's number counts its element's sites in the structure's order.", "Spin–orbit coupling is left out, which can move the gradients at and beside Sn. In our tests it moved some heavy elements' by next to nothing, and Bi's in Bi₂Se₃ by over half."], "caution": "Some of these results are doubtful; see the notes after them.", "structure": {"cell": {"a": 7.609, "c": 3.853}, "sites": [["Zr", "3f", 0.2419, 0, 0], ["Zr", "3g", 0.6111, 0, 0.5], ["Sn", "2c", "1/3", "2/3", 0], ["P", "1b", 0, 0, 0.5]], "relaxed_in": "r²SCAN", "starting_structure": "a guess, made by putting other elements into another crystal's structure, and relaxing or resizing it with learned potentials"}, "values": {"sites": {"Zr1": {"Vzz_1e21_V_per_m2": 2.75, "asymmetry": 0.48, "Vzz_axis": "along c", "isotope": "91Zr", "quadrupole_coupling_size_MHz": 11.7, "highest_NQR_line_MHz": 3.37}, "Zr2": {"Vzz_1e21_V_per_m2": -3.34, "asymmetry": 0.86, "Vzz_axis": "along c", "isotope": "91Zr", "quadrupole_coupling_size_MHz": 14.2, "highest_NQR_line_MHz": 3.84}, "Sn": {"Vzz_1e21_V_per_m2": 9.64, "asymmetry": 0.0}, "P": {"Vzz_1e21_V_per_m2": -2.18, "asymmetry": 0.0}}}, "ground_state": {"method": "r²SCAN", "program": "dft", "energy_above_hull_meV_per_atom": 0, "magnetic_order": "none"}, "notes_on_the_results": {"notes": ["At Sn and P, a coarser mesh of k-points may change the gradient by up to a quarter, or by 0.04 × 10²¹ V/m² where it is small.", "Where the asymmetry is near 1, Vzz's sign and axis say little."]}, "run_times": {"this_property": ["r²SCAN single point with electric field gradients (9 atoms, 2,541 k-points): 23 s on 16 vCPUs (AMD EPYC).", "r²SCAN single point with electric field gradients (9 atoms, 1,377 k-points): 36 s on 4 vCPUs (AMD EPYC).", "Together these used 8.5 vCPU-minutes."]}}